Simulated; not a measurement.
{"property": "adsorption energy", "adsorbate": "Hf(NMe2)4", "adsorbate_name": "tetrakis(dimethylamido)hafnium", "adsorbate_formula": "C8H24HfN4", "surface": "bare Ru(10-10)", "definition": "The energy of the slab with one adsorbate, less those of the relaxed clean slab and the free adsorbate, so that a negative one means binding. It has no zero-point, thermal or spin–orbit term.", "method": "Plane-wave PAW DFT, with a dipole correction and Gaussian smearing of 0.2 eV, extrapolated to none. r²SCAN+rVV10 relaxed the slabs at a cutoff of 570 eV with a Γ-centred 3×3 mesh. rev-vdW-DF2 and vdW-DF2 each relaxed the lowest structure and its references again, with no search of its own (so a looser form may be lower in it) and with the slab scaled to its own lattice, at 510 eV (570 for vdW-DF2). The free adsorbate is in a box, at Γ with 0.01 eV of smearing, relaxed from a conformer that the learned potential OrbMol chose. The DFT code's cutoffs are the middle of a smooth edge, and its single points have its search for lower electronic states. The slab's runs have no spin, though r²SCAN+rVV10 would lower the clean one's free energy at this smearing by 0.22 eV by making it magnetic, which is probably an artefact.", "slab": "The slab was cut from the bulk crystal, with 8 atomic layers. The lowest 4 are held at the bulk's places. Its cell has 64 Ru, and one adsorbate on one side, which is 1.09 per nm².", "search": "The learned potential PET-MAD with D3 and another learned potential proposed poses from 240 starts and 48 further moves. DFT took a few steps in 10 trials, and went on to relax 2. The search was for the whole molecule, and didn't look for its reactions, whose products may lie much lower. Starts were put in contact, so a barrier may lie between the gas and a structure here.", "known_errors": "Against 16 measured energies of NH₃ and small organic molecules on Cu, Ag, Au and Pt, r²SCAN+rVV10 failed our check. It missed them by 0.22 eV on average (31% of their mean), always binding too strongly, and changes between like cases by 0.22 eV (42%). The other methods' errors in the energies were 11% in rev-vdW-DF2, 34% in vdW-DF2 and 55% in RPBE (4 cases). None of those adsorbates had Hf. Against the RPA on its own structures, on Cu, Ru, Mo and TiN, r²SCAN+rVV10 bound molecules more strongly by 0.42 eV on average (44%, in 38 cases), and atoms and radicals by 0.45 eV (12%, in 17). rev-vdW-DF2 did so by 21% and 13%. In 70 random cases, two searches that were at least as thorough as this one differed by over 0.05 eV in five (by up to 1.2 eV, or about 50%), and in a sixth only one of them found a minimum with the molecule whole. So a lower structure is missed in a few per cent or more. In 25 cases, 1.3 to 2 times the area moved the energy by 0.02 eV on average (1%), and 0.19 at most. On ten metallic faces two more held layers moved CO's and O's energies by 0.06 eV on average (2%), and by 0.13 at most.", "adsorption_energy_eV": {"r²SCAN+rVV10": -4.8, "rev-vdW-DF2": -4.13, "vdW-DF2": -2.41}, "agreement": "The 3 functionals agree on the sign. They span 2.39 eV, or 50% of r²SCAN+rVV10's value.", "log10_of_the_desorption_rate_per_s": {"about": "Only an estimate, which takes the binding energy for the barrier. Its prefactor of 1e16 per second is assumed, and could be off by two or three powers of ten. Each 0.1 eV of error in the energy is about another, and r²SCAN+rVV10 mostly binds too strongly, so the true rate is probably higher, and may lie outside the range. A reaction may come first.", "150 °C": {"r²SCAN+rVV10": -41, "range_over_the_functionals": [-41, -13]}, "300 °C": {"r²SCAN+rVV10": -26, "range_over_the_functionals": [-26, -5]}}, "in_r²SCAN+rVV10": {"geometry": {"about": "A bond here is a distance within 0.4 Å of the sum of two covalent radii, or 0.3 Å with H.", "binding": "Its Hf is bonded to 2 Ru of the surface; 3 of its N are each bonded to 1 Ru of the surface; 1 of its H is bonded to 1 Ru of the surface.", "bonds_to_the_surface": {"adsorbate Hf (which had bonds to 4 N) to surface Ru": {"ang": [2.78, 2.94], "bond_index_ICOBI": [0.42, 0.3]}, "adsorbate N (which had bonds to 2 C and 1 Hf) to surface Ru": {"ang": [2.14, 2.16, 2.17], "bond_index_ICOBI": [0.41, 0.4, 0.36]}, "adsorbate H (which had bonds to 1 C) to surface Ru": {"ang": [1.98], "bond_index_ICOBI": [0.07]}}, "height_of_its_lowest_Hf_over_the_outermost_Ru_ang": 2.12, "its_most_changed_bonds_free_and_adsorbed_ang": {"Hf–N": [[2.035, 2.268], [2.034, 2.212], [2.034, 2.181], [2.034, 2.093]], "C–H": [[1.101, 1.143], [1.092, 1.111], [1.1, 1.117], [1.096, 1.085]], "C–N": [[1.449, 1.475], [1.445, 1.469], [1.449, 1.472], [1.449, 1.471]]}, "largest_move_in_the_slab_but_for_H_ang": {"Ru": 0.14}, "shortest_distance_to_its_periodic_images_ang": 2.33}, "parts_of_the_energy_eV": {"straining_the_slab": 0.29, "straining_the_adsorbate": 2.47, "between_its_periodic_images_without_the_slab": -0.09, "joining_the_two_in_those_shapes": -7.47}, "rVV10's_term_within_the_whole_eV": -1.52, "bader_charges_e": {"net_on_the_adsorbate's_atoms": 0.06, "at_its_closest_bonds_before_and_after": {"adsorbate Hf (which had bonds to 4 N)": [2.4, 2.26], "adsorbate N (which had bonds to 2 C and 1 Hf)": [-1.27, -1.17], "adsorbate H (which had bonds to 1 C)": [-0.03, -0.04], "surface Ru": [-0.06, -0.05]}}, "dipole_of_the_free_adsorbate_debye": 0.01, "work_function_clean_and_covered_eV": [4.83, 3.25], "d_band_centre_of_the_clean_site_from_the_fermi_level_eV": {"Ru": -1.62}, "other_relaxed_structures": [{"binding": "Its Hf is bonded to 2 Ru of the surface; 2 of its N are each bonded to 1 Ru of the surface.", "closest_bonds": ["adsorbate Hf (which had bonds to 4 N) to surface Ru, 3.13 Å", "adsorbate Hf (which had bonds to 4 N) to surface Ru, 3.13 Å"], "energy_from_the_same_zero_eV": -4.54}], "structure": {"about": "In Å, from the slab's nearest atom, with z along the outward normal.", "cell_ang": [[10.788, 0.0, 0.0], [-5.394, 8.504, 0.0], [0.0, 0.0, 32.0]], "adsorbate": ["Hf 3.68 -1.56 2.18", "C 5.73 0.66 3.02", "N 5.67 -0.58 2.22", "C 6.88 -1.33 2.53", "H 5.61 0.42 4.09", "H 6.70 1.14 2.86", "H 4.97 1.36 2.72", "H 7.79 -0.80 2.14", "H 6.87 -2.32 2.07", "H 7.02 -1.41 3.61", "C 0.80 -0.40 2.46", "N 2.18 0.02 2.23", "C 2.34 1.35 2.83", "H 0.07 0.31 1.95", "H 0.62 -1.42 2.16", "H 0.50 -0.28 3.51", "H 3.23 1.84 2.45", "H 2.38 1.30 3.92", "H 1.50 1.99 2.53", "C 4.11 -4.62 2.73", "N 3.06 -3.74 2.20", "C 1.84 -3.99 2.99", "H 5.09 -4.39 2.28", "H 3.89 -5.68 2.51", "H 4.21 -4.50 3.82", "H 1.01 -3.40 2.60", "H 1.54 -5.05 2.91", "H 2.00 -3.73 4.04", "C 4.77 -2.24 4.94", "N 3.67 -1.58 4.27", "C 2.77 -1.05 5.27", "H 5.46 -2.71 4.24", "H 5.35 -1.54 5.56", "H 4.41 -3.04 5.62", "H 1.90 -0.58 4.83", "H 2.41 -1.85 5.95", "H 3.27 -0.31 5.92"], "nearest_atoms_of_the_slab": ["Ru 0.00 0.00 0.00", "Ru 2.75 -4.17 0.13", "Ru 5.45 -0.03 0.14", "Ru 2.65 -0.02 0.11", "Ru 5.45 -4.28 0.02", "Ru 8.12 0.01 0.02", "Ru 6.78 -2.13 -0.68", "Ru 0.00 -4.27 0.02", "Ru 4.10 -2.13 -0.68", "Ru 1.37 -2.15 -0.67", "Ru 8.14 -4.26 0.00", "Ru 1.38 2.14 -0.66", "Ru 4.07 2.08 -0.64", "Ru 4.04 -6.35 -0.66", "Ru -1.33 -2.14 -0.66", "Ru 6.78 2.15 -0.64"]}}, "as_the_other_functionals_relaxed_it": {"rev-vdW-DF2": {"lattice_longer_by_percent": 0.5, "bond_from_its_Hf_to_Ru_ang": 2.8}, "vdW-DF2": {"lattice_longer_by_percent": 3.6, "binding": "Its Hf is bonded to 2 Ru of the surface; 3 of its N are each bonded to 1 Ru of the surface.", "bond_from_its_Hf_to_Ru_ang": 2.89}}, "orbital_levels_from_the_vacuum_eV": {"about": "An empty level within 1.2 eV of the vacuum is left out.", "r²SCAN+rVV10": {"free_adsorbate": {"highest_filled": -4.74}}}, "runs_below": "They are those on the slab with its adsorbate, and any that ran out of memory. The references' had like inputs, and are left out with their warnings. The first steps were stopped after six on purpose, which the DFT code can call a failure.", "run_times": ["run in the DFT code that needed more memory, 4 runs: 73 to 2,644 s each on 8 vCPUs (AMD EPYC, Intel Xeon).", "relaxations with a learned potential, and not DFT (101 atoms): 63 s on one shared H100.", "search for poses with the learned potential PET-MAD-S 1.6.0 and D3 (101 atoms): 1,687 s on 16 vCPUs (AMD EPYC).", "r²SCAN+rVV10 first steps from several poses in the DFT code, 3 runs (101 atoms): 1,748 to 2,261 s each on 8 vCPUs (AMD EPYC, Intel Xeon).", "r²SCAN+rVV10 relaxation, 2 runs (101 atoms): 239 to 1,883 s each on 8 vCPUs (AMD EPYC).", "r²SCAN+rVV10 single point (101 atoms): 693 s on 16 vCPUs (AMD EPYC).", "r²SCAN+rVV10 single point (101 atoms): 1,535 s on 8 vCPUs (Intel Xeon).", "rev-vdW-DF2 relaxation (101 atoms): 606 s on 8 vCPUs (AMD EPYC).", "rev-vdW-DF2 single point (101 atoms): 110 s on 8 vCPUs (AMD EPYC).", "vdW-DF2 relaxation (101 atoms): 673 s on 16 vCPUs (Intel Xeon).", "vdW-DF2 single point (101 atoms): 71 s on 16 vCPUs (AMD EPYC)."]}